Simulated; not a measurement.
{"formula": "Sr(SH)2·2H2O", "space_group": "C2/m", "property": "effective masses", "method": {"name": "r²SCAN+rVV10 without spin–orbit coupling or phonons, as the bare bands' conductivity masses, averaged over each edge's carriers at 300 K", "program": "The DFT code and BoltzTraP2 26.3.1", "known_error": "In our tests against HSE06 with spin–orbit coupling, r²SCAN's mean masses were 8% off for the electrons of 12 semiconductors and 13% off for the holes of nine, which were mostly too light."}, "notes": ["A carrier's mass is the harmonic mean over directions.", "The distance to the next band is the least at one k-point, among the states within 0.1 eV of the edge.", "Coordinates of k are in the reciprocal axes of the conventional cell.", "The remaining notes are on the crystal's structure and ground state.", "The gap in r²SCAN+rVV10 is typically 20 to 30% too narrow, by our tests."], "structure": {"cell": {"a": 11.5, "b": 4.629, "c": 5.824, "beta": 114.69}, "sites": [["Sr", "2a", 0, 0, 0], ["O", "4i", 0.1533, 0, 0.4696], ["H", "4i", 0.5015, 0, 0.3306], ["H", "8j", 0.1601, 0.1659, 0.5786], ["S", "4i", 0.3795, 0, 0.1543]], "relaxed_in": "r²SCAN+rVV10", "starting_structure": "a calculated one from the Alexandria database"}, "values": {"electron_mass_mₑ": 0.42, "electron_masses_by_direction_mₑ": {"at 12° from c": 0.36, "across that direction": 0.46}, "electron_density_of_states_mass_mₑ": 0.41, "effective_density_of_conduction_states_at_300_K_per_cm3": 6.7e+18, "conduction_bottom_at": "Γ", "distance_to_the_next_conduction_band_eV": 1.0, "hole_mass_mₑ": 2.7, "hole_masses_by_direction_mₑ": {"at 2° from a": 1.9, "along b": 2.2, "at 2° from the normal to the ab plane": 7.6}, "hole_density_of_states_mass_mₑ": 4.6, "effective_density_of_valence_states_at_300_K_per_cm3": 2.5e+20, "valence_top_at": "zone-boundary point k = (0, 0, 0.5)", "distance_to_the_next_valence_band_eV": 0.12}, "ground_state": {"method": "r²SCAN+rVV10", "program": "dft", "energy_above_hull_meV_per_atom": 24, "magnetic_order": "none"}, "run_times": {"this_property": ["r²SCAN+rVV10 single point with band energies, 5 runs (11 atoms, 60 k-points): from 4 s (bands at 112 k-points) to 16 s (bands at 258 k-points) on 16 vCPUs (Intel Xeon), summing to 40 s.", "BoltzTraP2, band interpolation and Boltzmann transport (11 atoms, 3 bands, 631 irreducible k-points): 7 s on 4 vCPUs (AMD EPYC).", "Together these used 11 vCPU-minutes."]}}